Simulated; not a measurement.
{"formula": "PbBrF", "space_group": "P4/nmm", "property": "the elastic constants, and the bulk, shear and Young's moduli, in HSE06+D3", "method": {"name": "small strains in HSE06, starting from the crystal as relaxed in HSE06+D3", "program": "dft", "run_in": "HSE06+D3", "as_run": ["The DFT code strained the relaxed crystal in HSE06+D3. Its stresses are corrected for a coarse k-mesh by runs of r²SCAN+rVV10."], "by_quantity": ["bulk modulus: HSE06+D3, Hill's mean"], "in_general": "The crystal is relaxed in HSE06, with D3 dispersion if its ground state is in HSE06+D3 or has layers, chains or molecules, and strained slightly along each independent direction, in its magnetic order. Each cell's atoms are relaxed on a coarse k-mesh, and r²SCAN's change of stress on a fine one corrects for that, except in magnetic, correlated or nearly gapless insulators. The moduli are Hill's means at 0 K. The DFT code relaxes the crystal and each strained cell's atoms, and gives the stresses. Our own scripts combine them and fit the constants."}, "notes": ["The DFT code strained the relaxed crystal in HSE06+D3. Its stresses are corrected for a coarse k-mesh by runs of r²SCAN+rVV10."], "structure": {"origin_choice": 2, "cell": {"a": 4.151, "c": 7.509}, "sites": [["Pb", "2c", 0.25, 0.25, 0.195], ["Br", "2c", 0.25, 0.25, 0.6468], ["F", "2a", 0.75, 0.25, 0]], "relaxed_in": "HSE06+D3", "starting_structure": "a measured one from the Crystallography Open Database"}, "values": {"bulk_modulus_in_HSE06+D3_in_GPa": 50, "shear_modulus_in_HSE06+D3_in_GPa": 21, "Young's_modulus_in_HSE06+D3_in_GPa": 56}, "notes_on_the_results": {"notes": ["Elastic constants in GPa (atoms relaxed under strains of about 1%, x along a and y in the plane of a and b): C₁₁ = 82.7, C₁₂ = 44.2, C₁₃ = 40.1, C₃₃ = 53.9, C₄₄ = 23.4, C₆₆ = 33.9.", "A polycrystal, by Hill's mean: bulk modulus 50.4 GPa, shear modulus 21.1 GPa, Young's modulus 55.6 GPa, Poisson's ratio 0.32.", "Held at HSE06+D3's lattice and not its own, and with its atoms relaxed, r²SCAN+rVV10 gives a bulk modulus of 54.6 GPa and a shear modulus of 21.8 GPa."]}, "run_times": {"this_calculation": ["r²SCAN+rVV10 relaxation in a fixed cell for the elastic constants, 3 runs (6 atoms, 150 k-points, 4 steps): 11 to 15 s each on 4 vCPUs (AMD EPYC), summing to 40 s.", "r²SCAN+rVV10 relaxation in a fixed cell for the elastic constants, 2 runs (6 atoms, 150 k-points): 11 s (6 steps) and 16 s (5 steps) on 16 vCPUs (AMD EPYC).", "HSE06+D3 relaxation in a fixed cell for the elastic constants, 4 runs (6 atoms, 32 k-points): from 6 s (1 step) to 9 s (3 steps) on 16 vCPUs (AMD EPYC), summing to 30 s.", "r²SCAN+rVV10 single point for the elastic constants, 8 runs (6 atoms): from 4 s (32 k-points) to 6 s (150 k-points) on 4 vCPUs (AMD EPYC), summing to 40 s.", "Together these used 21 vCPU-minutes."]}}